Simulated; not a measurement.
{"title": "GaCH₃* → Ga* + CH₃*, bridging the two atoms of one dimer (Si and Si) on Si₀.₅Ge₀.₅(001)-2×1, strained to the lattice of Si (−2.0%)", "sort": "decomposition of an adsorbed fragment", "process": "epitaxy on Si₀.₅Ge₀.₅ from the vapour, or its doping, pretreatment or contamination", "equation": "GaCH₃* → Ga* + CH₃*", "surface": "Si₀.₅Ge₀.₅(001)-2×1, strained to the lattice of Si (−2.0%): rows of dimers, eight to a cell. It is clean but for the reacting site. The site is the two atoms of one dimer (Si and Si), which the group bridges. In the equation, * marks a group on the surface.", "series": [{"series": "decomposition of an adsorbed fragment, as the reaction changes (crystal: Si₀.₅Ge₀.₅; face: (001)-2×1; cover of the other sites: none; strain: that of growth on Si; bridging the two atoms of one dimer (Si and Si))", "what_changes": "the reaction", "here": "GaCH₃* → Ga* + CH₃*"}, {"series": "decomposition of an adsorbed fragment, as the crystal changes (reaction: GaCH₃* → Ga* + CH₃*; face: (001)-2×1; cover of the other sites: none; strain: that of growth on Si; bridging the two atoms of one dimer (Si and Si))", "what_changes": "the crystal", "here": "Si₀.₅Ge₀.₅"}, {"series": "decomposition of an adsorbed fragment, as the site changes (reaction: GaCH₃* → Ga* + CH₃*; crystal: Si₀.₅Ge₀.₅; face: (001)-2×1; cover of the other sites: none; strain: that of growth on Si)", "what_changes": "the site", "here": "bridging the two atoms of one dimer (Si and Si)"}], "method": {"slab": "The slab has 7 atomic layers, and was built, before its strain, at the weighted mean of the r²SCAN+rVV10 lattice constants of Si and Ge. Its atoms are in one fixed random arrangement, apart from the site's, and other arrangements would give other values. Its lowest two layers are held, as is the underside's ending of H. The top's reconstruction and cover were chosen, and weren't tested against others. For this record DFT relaxed all but the 64 held atoms of the slab's 149 (GaGe₅₅Si₅₇CH₃₅), in a periodic cell of 15.37 by 15.37 Å at 90° (2.36 nm²) that is 27.5 Å high.", "dft": "Plane-wave PAW DFT in our DFT code, with a cutoff of 510 eV (around which the plane waves fade out), the single k-point (0.25, 0.25), Gaussian smearing of 0.02 eV and a dipole correction. Structures were converged on r²SCAN+rVV10's own forces, to 0.03 eV/Å unless a doubt says otherwise, by our optimiser, in which a learned potential only chooses the next point. Each energy is then a single point with a search for lower electronic states, magnetic ones included. The values in HSE06-D3(BJ), rev-vdW-DF2 and RPBE are such single points on r²SCAN+rVV10's structures, and not those methods' own minima or saddles. RPBE has no dispersion term, so can put a state that dispersion binds, as it does a large adsorbed molecule, far too high.", "search": "Paths were searched with the potential PET-MAD (PET-MAD-S 1.6, learned from r²SCAN without spin), with D3(BJ) added. From 4 choices of reacting atoms it relaxed 111 poses with the bonds half made, tried to climb from 16 of them to saddles, and drove the bonds from 10 other starts, and found 8 paths, repeats included. The choices were of these sorts: the group's CH₃ moves to a surface Ge atom that is two bonds from its site; the group's CH₃ moves to a surface Si atom that is two bonds from its site. 3 of the lowest paths were then tried in DFT. The record gives one that runs downhill from the gas if there is one, and otherwise the lowest, preferring those without side reactions. Each saddle has a negative curvature in DFT, and was followed down on both sides. A lower path, or another reaction altogether, may exist.", "zero_point_terms": "They are harmonic, from the vibrations of 11 atoms at and around the reacting bonds, with all the others held. Each is for r²SCAN+rVV10's own states, and needn't suit a method whose value is between others.", "warnings": "The optimiser's points go through the program's interface for dynamics, which can warn of a trajectory's energy whenever the search jumps to an unrelated structure. A real change of electronic state at a given structure shows against its single point, and is then listed as a doubt."}, "known_errors": ["This sort of step missed our check against measurements. Against a barrier that we estimated from the measured lifetime of SiH₃ on Si(001) and an assumed prefactor, with zero-point terms added and the lowest of our mechanisms, r²SCAN+rVV10 was 0.34 eV too low (36% of its size). On the same structures the error was 0.34 eV (37%) in HSE06-D3(BJ), 0.53 eV (56%) in rev-vdW-DF2, 0.40 eV (43%) in RPBE.", "In 94 random steps of this kind, a second search with two to four times the tries found a path more than 0.1 eV lower, or one with no barrier, in 6, where barriers averaged 1.0 eV. Six slower ones hadn't ended, and neither search can find a mechanism that wasn't among its routes.", "On our structures, mostly of non-metals, VASP's single points repeated 133 of r²SCAN+rVV10's barriers to 0.008 eV on average (1% of their mean size), and 159 reaction energies to 0.012 eV (1%). A finer k-mesh moved such values by under 0.01 eV on average (under 1%), and by 0.17 eV at most.", "Energies are electronic ones, extrapolated to no smearing, with no zero-point, thermal or entropy terms and no spin–orbit coupling. They hold for this slab and coverage, and the slab's size wasn't varied for this case."], "doubts": ["Some of these results are doubtful; see the notes after them."], "reacting_bonds": {"site_and_mechanism": "the group's CH₃ moves to a surface Ge atom that is two bonds from its site", "bonds_to_form": ["C146–Ge16"], "bonds_to_break": ["Ga145–C146"]}, "outcome": "One saddle was found on the path.", "values": [{"quantity": "barrier", "definition": "The energy of the saddle less that of the path's start.", "eV": {"r²SCAN+rVV10": 0.97, "HSE06-D3(BJ)": 1.06, "rev-vdW-DF2": 0.88, "RPBE": 1.02}, "agreement": "The slab's 3 methods with dispersion span 0.18 eV, or 19% of r²SCAN+rVV10's value.", "zero_point_term_to_add_eV": {"r²SCAN+rVV10": -0.04}}, {"quantity": "reverse barrier", "definition": "The energy of the saddle less that of the path's end.", "eV": {"r²SCAN+rVV10": 1.56, "HSE06-D3(BJ)": 1.61, "rev-vdW-DF2": 1.47, "RPBE": 1.49}, "agreement": "The slab's 3 methods with dispersion span 0.14 eV, or 9% of r²SCAN+rVV10's value.", "zero_point_term_to_add_eV": {"r²SCAN+rVV10": -0.07}}, {"quantity": "reaction energy", "definition": "The energy of the path's end less that of the surface before the step. It's negative where the step releases energy. The product is the minimum in which this path ends, and may not be the lowest.", "eV": {"r²SCAN+rVV10": -0.85, "HSE06-D3(BJ)": -0.87, "rev-vdW-DF2": -0.94, "RPBE": -0.71}, "agreement": "The slab's 3 methods with dispersion agree on the sign, and span 0.09 eV, or 11% of r²SCAN+rVV10's value. RPBE, without dispersion, has the same sign as r²SCAN+rVV10.", "zero_point_term_to_add_eV": {"r²SCAN+rVV10": 0.02}}, {"quantity": "reaction energy to the lowest product found", "definition": "The same equation's energy, to the lowest product of a separate search over sites and conformers, which a learned potential proposed and DFT relaxed. No path to that product was calculated. This case's series take this value. Its route or site, before it relaxed: the group's CH₃ moves to a surface Si atom that is two bonds from its site. In it Si15 is bonded to C146, Si31, Si27 and Ge16; Ga145 is bonded to Ge16, Si12 and Ge28; C146 is bonded to H148, H147, H149 and Si15.", "eV": {"r²SCAN+rVV10": -1.05, "HSE06-D3(BJ)": -1.16, "rev-vdW-DF2": -1.27, "RPBE": -0.98}, "agreement": "The slab's 3 methods with dispersion agree on the sign, and span 0.22 eV, or 21% of r²SCAN+rVV10's value. RPBE, without dispersion, has the same sign as r²SCAN+rVV10."}], "rate_constants": {"about": "log₁₀ of rates in s⁻¹ over one saddle at one site, by harmonic transition-state theory. Each takes its method's energies, and r²SCAN+rVV10's quantum vibrations of the atoms that the zero-point terms cover, with those under 50 cm⁻¹ raised to that. The spread is that of the methods with dispersion. It isn't the whole error, since tunnelling, other paths, anharmonic motion and the other atoms' entropy are left out. None is given where a barrier is too low for the theory, or from a molecule that the method binds by under 3kT. They haven't been checked against measurements, and aren't rates of growth or etching.", "tables": [{"of": "From the path's start over the saddle.", "rates": [{"celsius": 400, "log10_per_second": {"r²SCAN+rVV10": 5.3, "HSE06-D3(BJ)": 4.7, "rev-vdW-DF2": 6.0, "RPBE": 5.0}, "spread_in_decades": 1.3}, {"celsius": 600, "log10_per_second": {"r²SCAN+rVV10": 7.0, "HSE06-D3(BJ)": 6.5, "rev-vdW-DF2": 7.5, "RPBE": 6.7}, "spread_in_decades": 1.0}, {"celsius": 800, "log10_per_second": {"r²SCAN+rVV10": 8.0, "HSE06-D3(BJ)": 7.6, "rev-vdW-DF2": 8.4, "RPBE": 7.8}, "spread_in_decades": 0.8}, {"celsius": 1000, "log10_per_second": {"r²SCAN+rVV10": 8.7, "HSE06-D3(BJ)": 8.4, "rev-vdW-DF2": 9.1, "RPBE": 8.5}, "spread_in_decades": 0.7}]}, {"of": "Backwards from the path's end over the saddle.", "rates": [{"celsius": 400, "log10_per_second": {"r²SCAN+rVV10": 1.6, "HSE06-D3(BJ)": 1.2, "rev-vdW-DF2": 2.3, "RPBE": 2.1}, "spread_in_decades": 1.1}, {"celsius": 600, "log10_per_second": {"r²SCAN+rVV10": 4.2, "HSE06-D3(BJ)": 3.9, "rev-vdW-DF2": 4.7, "RPBE": 4.6}, "spread_in_decades": 0.8}, {"celsius": 800, "log10_per_second": {"r²SCAN+rVV10": 5.9, "HSE06-D3(BJ)": 5.6, "rev-vdW-DF2": 6.3, "RPBE": 6.2}, "spread_in_decades": 0.7}, {"celsius": 1000, "log10_per_second": {"r²SCAN+rVV10": 7.0, "HSE06-D3(BJ)": 6.8, "rev-vdW-DF2": 7.3, "RPBE": 7.3}, "spread_in_decades": 0.5}]}]}, "notes": ["Some of this surface's bare mixed dimers have Si up, as a row's tilts were started alternating. ", "HSE06-D3(BJ)'s values are less sure, since the program warned of the surface before the step, the path's start, the saddle and the path's end (dispersion reference change)."], "states": {"about": "All of these are r²SCAN+rVV10's, unless a key names another method. An atom's number is its place in the cell, and a bonded neighbour is any atom within about 1.3 times the sum of the covalent radii, which at a saddle can be a mere contact. Energies count from the surface before the step, with any arriving gas far away. An imaginary wavenumber is from DFT's curvature along a direction that the optimiser's model gave, so its size is a lower limit. Stiff vibrations are the harmonic ones above 1300 cm⁻¹, of the atoms around the reacting bonds alone. Bader's charges are left out where their basins were doubtful, and on a slab with covalent bonds between like atoms, where their signs can mislead. Löwdin's are on another scale, and are too positive by the electrons that their orbitals miss, as their mean shows. A slab's gap and edges are those of the whole thin slab at its k-points, surface states and underside included, so they aren't the material's own. Those points omit Γ, so they can overstate even the slab's gap, and serve only to compare states. The dipole is the whole cell's, and is positive where its positive end is on top.", "in_order": [{"state": "the surface before the step", "is": "a minimum", "energy_eV": 0.0, "lengths_Å": {"C146–Ge16": 5.75, "Ga145–C146": 1.94}, "stiff_vibrations_per_cm": [1440, 1441, 3034, 3122, 3143], "bonded_neighbours_Å": {"Ge16": "Si15 2.39, Ge28 2.40, Ge32 2.41", "Ga145": "C146 1.94, Si11 2.36, Si12 2.46", "C146": "H148 1.09, H149 1.09, H147 1.09, Ga145 1.94"}, "loewdin_charges_e": {"Ge16": 0.19, "Ga145": 0.48, "C146": -0.74, "mean of all atoms": 0.03}, "gap_eV": {"r²SCAN+rVV10": 0.81, "HSE06-D3(BJ)": 1.2}, "band_edges_from_the_vacuum_eV": {"r²SCAN+rVV10": {"highest_filled": -4.95, "lowest_empty": -4.14}, "HSE06-D3(BJ)": {"highest_filled": -5.1, "lowest_empty": -3.91}}, "dipole_e_Å": 0.2}, {"state": "the path's start", "is": "a minimum", "energy_eV": -0.27, "lengths_Å": {"C146–Ge16": 5.95, "Ga145–C146": 1.96}, "stiff_vibrations_per_cm": [1436, 1438, 3015, 3101, 3126], "bonded_neighbours_Å": {"Ge16": "Ge28 2.39, Ge32 2.41, Si15 2.41", "Ga145": "C146 1.96, Si11 2.42, Si15 2.52, Si27 2.95", "C146": "H149 1.09, H147 1.09, H148 1.09, Ga145 1.96"}, "loewdin_charges_e": {"Ge16": 0.21, "Ga145": 0.43, "C146": -0.74, "mean of all atoms": 0.03}, "gap_eV": {"r²SCAN+rVV10": 0.72, "HSE06-D3(BJ)": 1.09}, "dipole_e_Å": 0.04, "other_bonds_since_the_reactants": "Si15–Ga145 and Si27–Ga145 formed, and Si12–Ga145 parted"}, {"state": "the saddle", "is": "a saddle", "energy_eV": 0.7, "lengths_Å": {"C146–Ge16": 2.49, "Ga145–C146": 2.16}, "angles_deg": {"Ga145–C146–Ge16": 74}, "imaginary_wavenumber_per_cm": 224, "stiff_vibrations_per_cm": [1409, 1415, 2922, 3022, 3137], "bonded_neighbours_Å": {"Ge16": "Ge28 2.43, Ge32 2.48, Si15 2.48, Ga145 2.82", "Ga145": "C146 2.16, Si15 2.43, Si11 2.57, Ge16 2.82", "C146": "H149 1.09, H148 1.10, H147 1.10, Ga145 2.16"}, "loewdin_charges_e": {"Ge16": 0.26, "Ga145": 0.25, "C146": -0.71, "mean of all atoms": 0.03}, "gap_eV": {"r²SCAN+rVV10": 0.75, "HSE06-D3(BJ)": 1.12}, "dipole_e_Å": 0.11, "other_bonds_since_the_reactants": "Si15–Ga145 formed, and Si12–Ga145 parted"}, {"state": "the path's end", "is": "a minimum", "energy_eV": -0.85, "lengths_Å": {"C146–Ge16": 1.97, "Ga145–C146": 4.27}, "stiff_vibrations_per_cm": [1445, 1447, 3026, 3121, 3132], "bonded_neighbours_Å": {"Ge16": "C146 1.97, Ge28 2.42, Ge32 2.44, Si15 2.46", "Ga145": "Si15 2.46, Si11 2.48, Si27 2.79", "C146": "H148 1.09, H149 1.09, H147 1.09, Ge16 1.97"}, "loewdin_charges_e": {"Ge16": 0.29, "Ga145": 0.18, "C146": -0.67, "mean of all atoms": 0.03}, "gap_eV": {"r²SCAN+rVV10": 0.75, "HSE06-D3(BJ)": 1.13}, "dipole_e_Å": 0.02, "other_bonds_since_the_reactants": "Si15–Ga145 and Si27–Ga145 formed, and Si12–Ga145 parted"}]}, "structures": {"about": "Positions in Å of the reacting groups and the atoms that hold them, with the vacuum along +z. The slab is periodic in its plane, so two bonded atoms may be printed a cell apart. The minima and saddles are r²SCAN+rVV10's.", "the path's start": "Si11 8.55 7.88 15.30; Si15 8.35 11.41 15.35; Ge16 10.70 11.49 14.81; Si27 7.89 9.62 13.85; Ge28 11.51 9.39 13.99; Ge32 11.45 13.62 13.99; Ga145 7.52 9.50 16.77; C146 5.97 9.69 17.95; H147 6.21 10.37 18.76; H148 5.13 10.11 17.38; H149 5.68 8.72 18.35", "the saddle": "Si11 8.74 7.95 15.24; Si15 8.18 11.54 15.22; Ge16 10.64 11.41 15.02; Si27 7.82 9.67 13.89; Ge28 11.49 9.40 13.96; Ge32 11.42 13.56 14.05; Ga145 9.04 9.95 16.83; C146 10.92 10.85 17.43; H147 11.58 11.65 17.08; H148 10.47 11.29 18.33; H149 11.56 10.00 17.68", "the path's end": "Si11 8.63 7.78 15.11; Si15 8.50 11.49 15.20; Ge16 10.97 11.55 15.25; Si27 7.89 9.64 13.86; Ge28 11.49 9.52 14.03; Ge32 11.42 13.58 13.98; Ga145 7.92 9.59 16.64; C146 11.67 11.59 17.08; H147 12.75 11.66 17.04; H148 11.27 12.46 17.61; H149 11.39 10.68 17.61"}, "notes_on_the_results": {"doubts": ["As relaxed, the path's start differs from the surface as it was built and described: it has gained 1 Si–Ga bond and has lost 1 Si–Ga bond.", "The program warned of the lowest product in HSE06-D3(BJ) (dispersion reference change)."]}, "run_times": ["relaxations with the learned potential PET-MAD and D3(BJ) (149 atoms): 50 s on 8 vCPUs (AMD EPYC).", "r²SCAN+rVV10 relaxation in our DFT code, with the learned potential PET-MAD choosing the steps, 13 runs (149 atoms): 102 to 620 s each on 16 vCPUs (AMD EPYC, Intel Xeon).", "r²SCAN+rVV10 single point in our DFT code, with a search for lower electronic states, 16 runs (149 atoms): 260 to 589 s each on 16 vCPUs (AMD EPYC).", "search for the step's paths with the learned potential PET-MAD and D3(BJ) (149 atoms): 3,308 s on 16 vCPUs (AMD EPYC).", "r²SCAN+rVV10 search for saddles and their ends in our DFT code, with the learned potential PET-MAD choosing the steps (149 atoms): 1,682 s on 16 vCPUs (AMD EPYC).", "rev-vdW-DF2 single point in our DFT code, with a search for lower electronic states, 2 runs (149 atoms): 116 to 145 s each on 16 vCPUs (AMD EPYC).", "RPBE single point in our DFT code, with a search for lower electronic states, 2 runs (149 atoms): 101 to 102 s each on 16 vCPUs (AMD EPYC).", "HSE06-D3(BJ) single point in our DFT code, with a search for lower electronic states, 2 runs (149 atoms): 34 to 40 s each on one H100.", "rev-vdW-DF2 single points on 3 structures in our DFT code, with a search for lower electronic states (149 atoms): 327 s on 16 vCPUs (AMD EPYC).", "RPBE single points on 3 structures in our DFT code, with a search for lower electronic states (149 atoms): 389 s on 16 vCPUs (AMD EPYC).", "HSE06-D3(BJ) single points on 3 structures in our DFT code, with a search for lower electronic states (149 atoms): 128 s on one H100.", "r²SCAN+rVV10 force constants by finite differences in our DFT code, 4 runs (149 atoms): 1,244 to 2,179 s each on 16 vCPUs (AMD EPYC, Intel Xeon).", "search for the lowest product with the learned potential PET-MAD and D3(BJ) (149 atoms): 650 s on 16 vCPUs (AMD EPYC)."]}